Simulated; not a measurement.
{"material": "anatase TiO₂ with 1 Sc for Ti and 1 Ta for Ti in 8 formula units, in the lowest arrangement found, stress-free", "wanted": "its permittivity, soft modes and gap, as a capacitor's dielectric", "series": ["anatase TiO₂ with 1 M for Ti and 1 Ta for Ti in 8 formula units, in the lowest arrangement found, stress-free: M changes", "anatase TiO₂ with 1 Sc for Ti in 8 formula units, made neutral, in the lowest arrangement found, stress-free: what makes it neutral changes", "anatase TiO₂ with 1 Sc for Ti and 1 M for Ti in 8 formula units, in the lowest arrangement found, stress-free: M changes", "anatase TiO₂ with n times 1 Sc for Ti and 1 Ta for Ti, in the lowest arrangement found, stress-free: the share changes"], "method": "Plane-wave PAW DFT in VASP 6.6.1 (a patched build, r10), at 0 K and without spin, in a neutral periodic cell, Ti₆ScTaO₁₆. It has a cutoff of 600 eV, mostly the GW potentials, a correction for Pulay stress, and 8 k-points, moved a quarter of a step off Γ. The learned potential PET-MAD relaxed all 3 distinct arrangements of the added and missing atoms. It then searched for distortions from 40 shaken starts, and PBEsol relaxed its lowest 3 minima and went on from the lowest. As the cell repeats, its added Sc and Ta atoms form endless sheets of sites under 4 Å apart. Each functional relaxed the atoms and the lattice itself, and went on downhill wherever a vibration at Γ was unstable, alone or with a strain, whose stiffness was taken from the learned potential. So only distortions with this cell's period were tried. Force constants are by central differences: along all 69 directions in PBEsol, and along the soft and polar ones (15 in r²SCAN+rVV10 and 15 in the LDA) in the others, with PBEsol's between the rest. Optical permittivities and Born charges are by perturbation theory, which VASP doesn't have for meta-GGAs. So each permittivity that is labelled r²SCAN+rVV10 has that functional's structure and forces, but PBEsol's optical part and Born charges on that structure. For fields of 1 MV/cm, the atoms are relaxed at fixed strain under the field's forces on their zero-field Born charges, with the symmetry that the field leaves. Gaps are on a finer mesh through Γ. A hybrid's is for the r²SCAN+rVV10 structure, as PBEsol's gap there plus the hybrid's change from it on a coarse mesh. The dielectric-dependent hybrid is PBE0 with its share of exact exchange set to 1 over PBEsol's mean optical permittivity there.", "definitions": "Permittivities are relative and at fixed strain, for one domain with classical ions at 0 K, and have no part from moving walls, hopping defects or carriers. a, b and c are the conventional axes of the ideal anatase structure, as this cell deforms them. Where it shears them, values along a, b and c are along the three perpendicular directions that lie nearest to them. A mean is a third of the trace. A numerical range is for every force constant being 0.1 eV/Å² stiffer or softer, and a permittivity is given as over a value where a direction that carries a dipole is too flat to resolve. The permittivity between two fields is the change in electric displacement over the change in field, each applied to the relaxed cell. An axis's soft mode is the lowest transverse vibration that gives at least a tenth of the ions' permittivity along it, or else the one that gives most. Where several give about a tenth, a slight change in the forces can change which that is. A negative frequency is an imaginary one. A polar distortion is one that allows a polarisation which the ions on their ideal sites wouldn't, and may be only a dopant's off-centring. Shifts are from the nearest ideal sites, less the anions' mean shift. Their polarisation has no part from the electrons, and includes that of the atoms that move around a dopant or vacancy, which isn't ferroelectricity. Space groups hold within 0.012 Å, and coordinations are Hoppe's effective ones. A cell's framework is the bonds of the cations on Ti's sites, up to 1.3 times each one's mean length. The cell counts as its phase while it keeps most of the ideal framework's bonds, gains few others, and keeps roughly its shape, so it may be tilted, distorted, or rebuilt around a dopant.", "known_errors": ["Against measurements, where the first method is judged by marks that were set beforehand. In these checks alone, a cell with any polar distortion counts as having a 1/ε of 0, since none of the measured crystals is ferroelectric.", "1/ε of rutile, anatase, SnO₂ and GeO₂ at room temperature, in r²SCAN+rVV10, PBEsol and the LDA: 7 values are off by a mean 27%, 31% and 21%, or with signs −23%, −31% and −19% (mark 20%). That misses.", "1/ε of rutile, titanates and BaZrO₃ under 50 K, in r²SCAN+rVV10, PBEsol and the LDA: 6 values are off by a mean 32%, 49% and 31%, or with signs −27%, −49% and −2.7% (mark 20%). That misses.", "1/ε between undoped oxides or their axes, in r²SCAN+rVV10, PBEsol and the LDA: 20 changes are off by 23%, 24% and 26% of their mean size (mark 50%); the sign is right in 20, 20 and 20 of 20 (mark 80%). That passes. Scored again afterwards, with each polar cell's own permittivity: 20 changes are off by 24%, 26% and 26% of their mean size; the sign is right in 20, 19 and 20 of 20.", "1/ε with doping or alloying, in rutile, perovskites and MgO, where Al in rutile has only a sign, in r²SCAN+rVV10, PBEsol and the LDA: 7 changes are off by 132%, 122% and 136% of their mean size (mark 50%); the sign is right in 8, 5 and 7 of 10 (mark 80%). That misses. Scored again afterwards, with each polar cell's own permittivity: 7 changes are off by 62%, 72% and 63% of their mean size; the sign is right in 8, 6 and 7 of 10.", "SrTiO₃'s permittivity between ±1 MV/cm at room temperature, from a fit that is probably extrapolated, and which of two directions in rutile a field lowers more, in r²SCAN+rVV10, PBEsol and the LDA: 1 value is off by 39%, 54% and 17%, or with signs 39%, 54% and 17% (mark 30%); the sign is right in 1, 1 and 1 of 1 (mark 100%). That misses.", "Undoped oxides' soft modes at room temperature, in r²SCAN+rVV10, PBEsol and the LDA: 11 values are off by a mean 17%, 27% and 15%, or with signs −14%, −27% and −9% (mark 15%). That misses.", "Undoped oxides' lattice constants at room temperature, in r²SCAN+rVV10, PBEsol and the LDA: 12 values are off by a mean 0.2%, 0.3% and 1.2%, or with signs −0.2%, −0.3% and −1.2% (mark 0.5%). That passes.", "Undoped oxides' optical permittivity, which for the first method is PBEsol's on its structure, in r²SCAN+rVV10, PBEsol and the LDA: 7 values are off by a mean 15%, 16% and 15%, or with signs 15%, 16% and 15% (mark 10%). That misses.", "Undoped oxides' gaps, mostly optical ones, in HSE06, the dielectric-dependent hybrid, r²SCAN+rVV10, PBEsol and the LDA: 18 values are off by a mean 8%, 6%, 29%, 42% and 40%, or with signs −2.6%, 3.0%, −29%, −42% and −40% (mark 10%); 11 changes are off by 38%, 20%, 38%, 48% and 43% of their mean size (mark 50%); the sign is right in 10, 11, 10, 9 and 10 of 11 (mark 80%). That passes.", "A ferroelectric cell's permittivity is that of one frozen domain. So a dopant or strain that makes it more polar can lower it here, and yet raise it at room temperature, by bringing the Curie point nearer. No such permittivity has a check against measurements.", "A finer k-mesh moved a soft mode's force constant by up to 0.1 eV/Å² in rutile, anatase and SrTiO₃, which is about 3% of a permittivity of 100, and 30% of one of 1,000. Equivalent axes can differ by as much. Four cases were repeated whole on finer meshes, which moved their gaps by under 1%.", "In the first 63 repeats in Quantum ESPRESSO, with other potentials, PBEsol's 1/ε differed by a median 3%. Soft crystals differed more: KTaO₃'s permittivity was about 330 here and 2,500 there, and BaO's 109 and 75.", "A doped cell is one arrangement, and not an average over them. So the arrangement, and the cell's shape, can decide the sign of a change, and of a trend with the share.", "The learned potential slightly favours polar forms. Of the first 135 cells that were searched again from another seed, two ended lower, by 1 and 4 meV per formula unit. "], "static_permittivity_along_a_b_c": {"r²SCAN+rVV10": [84.8, 84.8, 21.7], "PBEsol": [112, 112, 22.8], "LDA": [65.2, 65.2, 21.5]}, "mean_static_permittivity": {"r²SCAN+rVV10": 63.7, "PBEsol": 82.3, "LDA": 50.6}, "optical_permittivity_along_a_b_c": {"PBEsol on the r²SCAN+rVV10 structure": [6.33, 6.33, 5.72], "PBEsol": [6.32, 6.32, 5.71], "LDA": [6.35, 6.35, 5.72]}, "along b (the most polarisable axis in PBEsol)": {"static_permittivity's_numerical_range": {"r²SCAN+rVV10": [80.9, 89.4], "PBEsol": [104, 123], "LDA": [63.5, 67.1]}, "permittivity_between_fields_of_±1_MV_per_cm": {"r²SCAN+rVV10": 74.0, "PBEsol": 84.2, "LDA": 62.6}, "polarisation_gained_in_each_field_uC_per_cm2": {"r²SCAN+rVV10": [6.46, 6.46], "PBEsol": [7.37, 7.37], "LDA": [5.45, 5.45]}, "energy_stored_in_each_field_J_per_cm3": {"r²SCAN+rVV10": [3.01, 3.01], "PBEsol": [3.29, 3.29], "LDA": [2.66, 2.66]}}, "soft_mode_along_a_b_c_per_cm": {"r²SCAN+rVV10": [86, 86, 354], "PBEsol": [51, 51, 340], "LDA": [100, 100, 355]}, "its_share_of_the_ions'_permittivity": {"r²SCAN+rVV10": [0.39, 0.39, 0.73], "PBEsol": [0.15, 0.15, 0.61], "LDA": [0.32, 0.32, 0.36]}, "the_cell's_lowest_and_highest_optical_vibration_per_cm": {"PBEsol": [51, 865]}, "gap_eV": {"r²SCAN+rVV10": 2.51, "PBEsol": 2.12, "LDA": 2.1, "HSE06": 3.66, "dielectric-dependent hybrid": 3.59}, "dielectric-dependent_hybrid's_share_of_exact_exchange": 0.163, "space_group": {"r²SCAN+rVV10": "P-42m", "PBEsol": "P-42m", "LDA": "P-42m"}, "a_b_c_A": {"r²SCAN+rVV10": [3.811, 3.811, 9.705], "PBEsol": [3.806, 3.806, 9.73], "LDA": [3.778, 3.778, 9.645]}, "angles_deg": {"r²SCAN+rVV10": [90.0, 90.0, 90.0], "PBEsol": [90.0, 90.0, 90.0], "LDA": [90.0, 90.0, 90.0]}, "volume_per_formula_unit_A3": {"r²SCAN+rVV10": 35.24, "PBEsol": 35.24, "LDA": 34.41}, "mean_polar_shift_of_Ti_along_a_b_c_A": {"r²SCAN+rVV10": [0.0, 0.0, 0.0], "PBEsol": [0.0, 0.0, 0.0], "LDA": [0.0, 0.0, 0.0]}, "what_explains_them_in_r²SCAN+rVV10": {"by_element": {"Ti": {"mean_bond_A": 1.953, "shortest_bond_A": 1.91, "coordination": 6.0, "largest_shift_A": 0.09, "mean_PBEsol_born_charge_along_a_b_c_e": [6.6, 6.6, 5.42]}, "Sc": {"mean_bond_A": 2.052, "shortest_bond_A": 2.021, "coordination": 5.8, "largest_shift_A": 0.0, "mean_PBEsol_born_charge_along_a_b_c_e": [4.39, 4.39, 4.42]}, "Ta": {"mean_bond_A": 1.963, "shortest_bond_A": 1.929, "coordination": 5.8, "largest_shift_A": 0.0, "mean_PBEsol_born_charge_along_a_b_c_e": [6.07, 6.07, 6.97]}, "O": {"largest_shift_A": 0.13, "mean_PBEsol_born_charge_along_a_b_c_e": [-3.13, -3.13, -2.74]}}, "framework's_bonds": {"ideal": 48, "lost": 0, "new": 0}, "valence_edge": {"over_the_mean_potential_at_the_oxygen_cores_eV": 122.3, "elements'_shares": {"O": 0.97}}, "conduction_edge": {"over_the_mean_potential_at_the_oxygen_cores_eV": 124.81, "elements'_shares": {"Ti": 0.98}}}, "changes": {"from": "anatase TiO₂, stress-free", "1000 over the mean static permittivity": {"r²SCAN+rVV10": -5.3, "PBEsol": -7.1, "LDA": -2.6, "methods_agree_on_the_sign": "yes"}, "the permittivity between fields of ±1 MV/cm along the most polarisable axis": {"r²SCAN+rVV10": 16.7, "PBEsol": 21.6, "LDA": 9.5, "methods_agree_on_the_sign": "yes"}, "the gap, in eV": {"r²SCAN+rVV10": -0.04, "PBEsol": -0.02, "LDA": -0.01, "HSE06": -0.03, "dielectric-dependent hybrid": 0.09, "methods_agree_on_the_sign": "no"}}, "r²SCAN+rVV10_structure": {"cell_A": [[3.811, 3.811, 0.0], [3.811, -3.811, 0.0], [0.0, 0.0, -9.705]], "fractional_positions": {"Ti": "0.0000 0.5000 0.5000; 0.5000 0.0000 0.5000; 0.2460 0.2460 0.2587; 0.2460 0.7540 0.7413; 0.7540 0.2460 0.7413; 0.7540 0.7540 0.2587", "Sc": "0.0000 0.0000 0.0000", "Ta": "0.5000 0.5000 0.0000", "O": "0.0000 0.5000 0.2970; 0.0000 0.5000 0.7030; 0.0000 0.0000 0.7790; 0.5000 0.0000 0.2970; 0.2562 0.2562 0.0536; 0.2505 0.2505 0.4610; 0.5000 0.0000 0.7030; 0.0000 0.0000 0.2210; 0.2505 0.7495 0.5390; 0.2562 0.7438 0.9464; 0.5000 0.5000 0.7864; 0.7495 0.2505 0.5390; 0.7438 0.7438 0.0536; 0.7495 0.7495 0.4610; 0.7438 0.2562 0.9464; 0.5000 0.5000 0.2136"}}, "run_times": ["a search with the learned potential PET-MAD (24 atoms): 146 s on 16 vCPUs (AMD EPYC).", "PBEsol relaxation in VASP, 4 runs (24 atoms): 111 to 412 s each on 16 vCPUs (AMD EPYC, Intel Xeon).", "PBEsol forces on displaced atoms in VASP (24 atoms): 1,458 s on 16 vCPUs (AMD EPYC).", "r²SCAN+rVV10 relaxation in VASP (24 atoms): 945 s on 16 vCPUs (AMD EPYC).", "PBEsol permittivity and Born charges by perturbation theory in VASP, 2 runs (24 atoms): 636 to 859 s each on 16 vCPUs (Intel Xeon).", "r²SCAN+rVV10 forces on displaced atoms in VASP, 2 runs (24 atoms): 652 to 1,283 s each on 16 vCPUs (AMD EPYC, Intel Xeon).", "r²SCAN+rVV10 relaxation under constant forces in VASP (24 atoms): 863 s on 16 vCPUs (Intel Xeon).", "r²SCAN+rVV10 levels on a fine mesh in VASP (24 atoms): 626 s on 16 vCPUs (AMD EPYC).", "PBEsol relaxation under constant forces in VASP (24 atoms): 406 s on 16 vCPUs (AMD EPYC).", "PBEsol levels on a fine mesh in VASP, 2 runs (24 atoms): 304 to 316 s each on 16 vCPUs (AMD EPYC).", "LDA relaxation in VASP (24 atoms): 529 s on 16 vCPUs (AMD EPYC).", "LDA forces on displaced atoms in VASP, 2 runs (24 atoms): 102 to 271 s each on 16 vCPUs (Intel Xeon).", "LDA permittivity and Born charges by perturbation theory in VASP (24 atoms): 843 s on 16 vCPUs (AMD EPYC).", "LDA relaxation under constant forces in VASP (24 atoms): 128 s on 16 vCPUs (Intel Xeon).", "LDA levels on a fine mesh in VASP (24 atoms): 369 s on 16 vCPUs (Intel Xeon).", "HSE06 single point in VASP (24 atoms): 1,145 s on 32 vCPUs (AMD EPYC).", "dielectric-dependent hybrid single point in VASP (24 atoms): 900 s on 32 vCPUs (AMD EPYC)."]}